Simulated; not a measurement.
{"formula": "Mg7Sn2Bi2", "space_group": "Cmmm", "property": "electronic permittivity and Born charges", "method": {"name": "HSE06 perturbation theory, with the ions held, on the structure from r²SCAN", "program": "dft", "known_error": "In our tests of HSE06 on 19 crystals without moments, the electronic permittivity was typically 2% from the measured one, and at worst 35% too low."}, "notes": ["The remaining notes are on the crystal's structure and ground state.", "Without spin–orbit coupling, the gap in r²SCAN of a compound of Pb, Bi or Po can be far wider than the real one, as it is in PbTe and Bi₂Te₃."], "caution": "Some of these results are doubtful; see the notes after them.", "values": {"electronic_permittivity": null, "refractive_index": null, "principal_refractive_indices": null, "birefringence": null, "reflectance_below_the_gap": null, "electronic_polarisability_Å3_per_formula_unit": null, "electronic_permittivity_tensor": null, "born_charges_e": null}, "structure": {"cell": {"a": 9.383, "b": 9.742, "c": 6.851}, "sites": [["Mg", "2a", 0, 0, 0], ["Mg", "4l", 0, 0.5, 0.2725], ["Mg", "8m", 0.25, 0.25, 0.2442], ["Sn", "4i", 0, 0.2777, 0], ["Bi", "4h", 0.2241, 0, 0.5]], "relaxed_in": "r²SCAN", "starting_structure": "a calculated one from the Alexandria database"}, "ground_state": {"method": "r²SCAN", "program": "dft", "energy_above_hull_meV_per_atom": 63, "magnetic_order": "none"}, "notes_on_the_results": {"notes": ["The numbers that follow are only as calculated, and are too unsure to count as results. The response to a field didn't converge with the k-points of our usual mesh, and no finer one was run. The DFT code puts the error of ε∞ at 2.8. In HSE06 the least direct gap is under our limit of 0.3 eV, below which the response to a field may not be converged.", "Electronic permittivity ε∞, with the ions held: 14.65 along a, 14.71 along b and 15.76 along c, with a mean of 15.04. Well below the gap and above the vibrations, the mean gives a refractive index of 3.878, and the birefringence is 0.142.", "Born charges in e, as means over directions: Mg1 +2.23 (principal values +1.64, +2.46 and +2.59), Mg2 +1.44 (principal values +1.05, +1.51 and +1.76), Mg3 +2.09 (principal values +1.69, +2.07 and +2.51), Sn −3.53 (principal values −4.12, −3.51 and −2.96), Bi −3.21 (principal values −4.27, −3.63 and −1.72).", "Where the gap without exact exchange is narrow or closed, as it is here, HSE06's electronic permittivity can be far off.", "Spin–orbit coupling closes the gap in r²SCAN, so these values, which leave it out, may be far off.", "The structure's stability wasn't tested in HSE06. In r²SCAN a vibration at Γ is imaginary, at 92i cm⁻¹."]}, "run_times": {"this_property": ["HSE06 single point (11 atoms, 32 k-points): 32 s on 16 vCPUs (Intel Xeon).", "HSE06 DFPT permittivity and Born charges with their ground state (11 atoms, 32 k-points, 384-point k-mesh for the field's response in a reduced basis, 2×2×2 k-mesh for the exact exchange in that response): 47 min on 32 vCPUs (Intel Xeon).", "Together these used 25 vCPU-hours."]}}